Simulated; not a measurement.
{"formula": "NiAl14", "space_group": "P4_2/mnm", "property": "orbital make-up of the electronic states", "method": {"name": "r²SCAN, with Löwdin's projections of the states", "program": "our DFT code", "known_error": "In our tests on 61 crystals, our DFT code and VASP agreed within 0.05 eV on a centre and 1 point on a share nine times in ten, but another choice of orbitals often changes a share by 10 to 60% of itself, and typically moves a centre by 0.1 eV, or by 0.3 for an early metal's d and 0.7 for a metal's p."}, "notes": ["Our DFT code projects the states on free atoms' orbitals, made orthogonal by Löwdin's method, and our own script averages over energy, so counts and shares are approximate.", "A shell's centre is the mean energy of the middle 80% of its filled states, over all its element's atoms, and its marks are the means around their 10% and 90% points. Its count includes its share of the bonds, so a formally empty shell has one too.", "Energies are from the Fermi level, and states are counted down to −12 eV, or −17 for Al 3p. A shell may have gaps between its marks, so its centre is a mean and needn't be a level. Weight in a distant band can pull a mark far out, and the centre too.", "Densities of states are of both spins, and are converged to about 5%, except beside narrow peaks and in dips. Those at the Fermi level are averaged over about 0.1 eV, so beside a steep edge they take in its tail.", "The rest of the states lies in shells that aren't named, such as most elements' outer s, or in no orbital, as between the atoms. Most metals' empty p shells aren't projected on, so their neighbours' counts and shares take in part of that weight."], "structure": {"cell": {"a": 9.61, "c": 5.059}, "sites": [["Ni", "2a", 0, 0, 0], ["Al", "4f", 0.4036, 0.4036, 0], ["Al", "8i", 0.0652, 0.7437, 0], ["Al", "8i", 0.132, 0.4569, 0], ["Al", "8j", 0.1753, 0.1753, 0.251]], "relaxed_in": "r²SCAN", "starting_structure": "a calculated one from the Open Quantum Materials Database"}, "values": {"filled_shells": {"Ni 3d": {"electrons_per_atom": 8.9, "centre_eV": -2.42, "lower_mark_eV": -3.7, "upper_mark_eV": -1.1}, "Al 3p": {"electrons_per_atom": 2.1, "centre_eV": -4.52, "lower_mark_eV": -9.0, "upper_mark_eV": -0.9}}, "states_at_the_fermi_level_per_eV_per_atom": 0.4, "mean_states_per_eV_per_atom_in_ranges_from_the_fermi_level": {"−1.5 to 0 eV": 0.41, "−0.3 to 0 eV": 0.41, "0 to 0.3 eV": 0.37, "0 to 1.5 eV": 0.38}, "shares_at_the_fermi_level_percent": {"Al 3p": 59, "Ni 3d": 9, "the rest": 32}, "states_at_the_fermi_level_per_eV_per_atom_of_its_element": {"Ni 3d": 0.54, "Al 3p": 0.25}}, "ground_state": {"method": "r²SCAN", "program": "our DFT code", "energy_above_hull_meV_per_atom": 107, "magnetic_order": "none"}, "notes_on_the_results": {"notes": ["Within 1.5 eV of the Fermi level the density of states, per eV and atom and averaged over about 0.1 eV, is highest (0.47) at −1.45 eV. Within 1.5 eV of the Fermi level it is lowest (0.35) at +0.40 eV."]}, "run_times": {"this_property": ["Our DFT code, r²SCAN single point with density of states (30 atoms, 112 k-points, 637-point k-mesh for the density of states): 39 s on 16 vCPUs (Intel Xeon)."]}}